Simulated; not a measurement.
{"formula": "BaNd2PtO5", "space_group": "P4/mbm", "property": "orbital make-up of the electronic states", "method": {"name": "r²SCAN, with Löwdin's projections of the states", "program": "our DFT code", "known_error": "In our tests on 61 crystals, our DFT code and VASP agreed within 0.05 eV on a centre and 1 point on a share nine times in ten, but another choice of orbitals often changes a share by 10 to 60% of itself, and typically moves a centre by 0.1 eV, or by 0.3 for an early metal's d and 0.7 for a metal's p."}, "notes": ["Our DFT code projects the states on free atoms' orbitals, made orthogonal by Löwdin's method, and our own script averages over energy, so counts and shares are approximate.", "A shell's centre is the mean energy of the middle 80% of its filled states, over all its element's atoms, and its marks are the means around their 10% and 90% points. Its count includes its share of the bonds, so a formally empty shell has one too.", "What a shell has below the lowest energy that is counted, as in the 2s bands of N, O and F, is left out, so its count can be short.", "Energies are from the valence-band top, and states are counted down to −12 eV, or −17 for Ba 5p. A shell may have gaps between its marks, so its centre is a mean and needn't be a level. Weight in a distant band can pull a mark far out, and the centre too.", "The shares of the highest filled and the lowest empty state are means over any states that are degenerate with them. Those within 0.3 eV can differ, since a flatter band nearby can outweigh that state.", "The rest of the states lies in shells that aren't named, such as most elements' outer s, or in no orbital, as between the atoms. Most metals' empty p shells aren't projected on, so their neighbours' counts and shares take in part of that weight.", "The empty d shell of Ba is projected on for the shares, and not for the counts.", "The d shells of Ba and Nd are wide enough to take in part of the neighbours' states, so their weight in the filled states can be too high.", "These states are calculated without spin–orbit coupling, which would split Ba 5p and Pt 5d.", "The remaining notes are on the crystal's structure and ground state.", "Nd is calculated as trivalent, with its 4f electrons held in the core, so their moment and levels are left out. Its PAW file is pslibrary's, regenerated with an added f projector that was set by agreement with VASP.", "The gap in r²SCAN is usually too narrow, but the 4f levels that are left out, above all Pr's and Tb's, can really lie inside a wide gap, and make the real one narrower still.", "With spin–orbit coupling a gap in r²SCAN is usually too narrow, so it needn't be nearer the real one than the gap without.", "The ground state's values with spin–orbit coupling are our DFT code's without it, plus the changes that VASP finds in r²SCAN, since our DFT code can't add it with our PAW files that hold 4f electrons in the core."], "caution": "The crystal's structure or ground state is in some doubt; see the notes after the results.", "structure": {"cell": {"a": 6.781, "c": 5.937}, "sites": [["Ba", "2a", 0, 0, 0], ["Nd", "4h", 0.1732, 0.6732, 0.5], ["Pt", "2d", 0, 0.5, 0], ["O", "2b", 0, 0, 0.5], ["O", "8k", 0.3603, 0.8603, 0.2525]], "relaxed_in": "r²SCAN", "starting_structure": "a measured one from the Crystallography Open Database"}, "values": {"filled_shells": {"Ba 5p": {"electrons_per_atom": 5.9, "centre_eV": -12.12, "lower_mark_eV": -12.2, "upper_mark_eV": -11.5}, "Nd 5d": {"electrons_per_atom": 1.3, "centre_eV": -3.35, "lower_mark_eV": -5.5, "upper_mark_eV": -1.3}, "Pt 5d": {"electrons_per_atom": 8.3, "centre_eV": -2.54, "lower_mark_eV": -5.6, "upper_mark_eV": -0.3}, "O 2p": {"electrons_per_atom": 5.0, "centre_eV": -3.0, "lower_mark_eV": -5.3, "upper_mark_eV": -0.9}}, "shares_within_0.3_eV_of_the_valence_band_top_percent": {"Pt 5d": 49, "O 2p": 45, "Nd 5d": 2, "Ba 5d": 1, "the rest": 2}, "shares_within_0.3_eV_of_the_conduction_band_bottom_percent": {"Nd 5d": 36, "Pt 5d": 23, "O 2p": 16, "Ba 5d": 14, "the rest": 10}, "shares_of_the_highest_filled_state_percent": {"Pt 5d": 56, "O 2p": 39, "Ba 5d": 3, "Nd 5d": 1, "the rest": 1}, "shares_of_the_lowest_empty_state_percent": {"Ba 5d": 47, "Nd 5d": 31, "O 2p": 10, "the rest": 12}}, "ground_state": {"method": "r²SCAN", "program": "our DFT code", "energy_above_hull_meV_per_atom": 0, "magnetic_order_without_4f_moments": "none"}, "notes_on_the_results": {"notes": ["The highest energy at which Ba 5p holds most of the states is −11.86 eV, and the next band begins 5.70 eV above that.", "The remaining notes are on the crystal's structure and ground state.", "The crystal's relaxation began in space group P-4b2 with 18 atoms in the primitive cell, and ended within 0.03 Å of the higher symmetry of space group P4/mbm.", "The ground state's band edges weren't searched for again with spin–orbit coupling, so its gap with that may be too wide."]}, "run_times": {"this_property": ["Our DFT code, r²SCAN single point with density of states, 2 runs (18 atoms, 80 k-points, 640-point k-mesh for the density of states): 21 to 23 s each on 16 vCPUs (AMD EPYC).", "Of these, the runs added for the analysis of the shells (methods run: r²SCAN) used 5.6 vCPU-minutes.", "Of these, the runs added for the analysis of the band edges (methods run: r²SCAN) used 6.1 vCPU-minutes.", "A calculation may also rest on runs that weren't added for it."]}}